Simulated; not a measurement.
{"formula": "Nd2CoMnO6", "space_group": "P2_1/c", "property": "surface energy and band edges", "of": {"face": "(1 0 -1)", "termination": "O, with O at 1.08 Å, O at 1.19 Å and Nd2CoMn at 2.27 Å beneath it as cut"}, "method": {"name": "r²SCAN+U (U = 2.3 eV on Co and 1.7 eV on Mn) on a slab, with HSE06 for the band edges that are marked so", "program": "our DFT code", "known_error": "Magnets with a gap are untested, and on ten faces of other crystals ionisation energies were on average 0.8 eV too low in r²SCAN and 0.4 eV off in HSE06, and up to 1.7 and 1.1 too low. No slab in those tests had a U."}, "notes": ["The slab was started in the crystal's magnetic order, and no other was tried at the face.", "The band edges are the crystal's own, and leave out the face's states in the gap.", "The moments are sizes, for each element's outermost atoms, however deep those lie. Each is within a sphere whose radius is about 0.4 of its atom's shortest bond, so a change in that bond at the face changes the value by that alone.", "The cut isn't flat, but goes round some atoms.", "The cut breaks 14.0 Nd–O (2.44 to 2.57 Å), 9.3 Co–O (2.05 to 2.07 Å) and 9.3 Mn–O (1.91 Å) bonds per nm², for the two new faces together.", "The band edges leave out the 4f levels of Nd, which may really lie in the gap and set the ionisation energy or the affinity.", "The slab is bare and stoichiometric. A learned potential (PET-OMat) chose its cut and starting positions, from which r²SCAN+U relaxed it, with its middle held. A reconstruction may have been missed.", "The remaining notes are on the crystal's structure and ground state.", "Nd is calculated as trivalent, with its 4f electrons held in the core, so their moment and levels are left out. Its PAW file is pslibrary's, regenerated with an added f projector that was set by agreement with VASP.", "In our tests on oxides, the gap in r²SCAN with a U missed measured ones by 0.5 eV on average, and was about as often too wide as too narrow.", "r²SCAN+U can choose the wrong magnetic order, or give one to a crystal that really has none."], "caution": "Some of these results are doubtful; see the notes after them.", "values": {"surface_energy_J_per_m2": 1.55, "ionisation_energy_eV": 5.68, "electron_affinity_eV": 3.98, "ionisation_energy_hse06_eV": 6.08, "electron_affinity_hse06_eV": 3.61, "gap_at_face_eV": 1.08, "empty_surface_states_below_conduction_bottom_eV": 0.62, "tensile_surface_stress_averaged_over_directions_N_per_m": 1.2, "outer_atoms_move_out_from_slab_middle_A": {"O": -2.03}, "moment_within_spheres_of_topmost_atoms_μB": {"Co": 2.47, "Mn": 2.69}, "their_moment_within_spheres_in_the_crystal_μB": {"Co": 2.53, "Mn": 2.76}}, "structure": {"cell": {"a": 5.423, "b": 5.555, "c": 9.41, "beta": 125.07}, "sites": [["Nd", "4e", 0.2616, 0.0514, 0.7498], ["Co", "2a", 0, 0, 0], ["Mn", "2d", 0.5, 0, 0.5], ["O", "4e", 0.1773, 0.0195, 0.2594], ["O", "4e", 0.2617, 0.7007, 0.0423], ["O", "4e", 0.3471, 0.2198, 0.0451]], "relaxed_in": "r²SCAN+U (U = 2.3 eV on Co and 1.7 eV on Mn)", "starting_structure": "a calculated one from the Materials Project", "slab": {"atoms": 60, "thickness_A": 16.3, "surface_cell": {"a": 5.55, "b": 7.7, "gamma": 90.0}}}, "ground_state": {"method": "r²SCAN+U", "program": "our DFT code", "energy_above_hull_meV_per_atom": 0, "magnetic_order_without_4f_moments": "ferromagnetic"}, "notes_on_the_results": {"notes": ["Relaxing forms new Mn–O bonds of 1.85 Å in place of severed ones.", "It moves O atoms by up to 3.4 Å, so the values are of a face that has rearranged, and may no longer end as it was cut.", "In HSE06 the crystal and the slab may have their open shells in different states, so its band edges are less sure.", "In the slab's middle, the orbitals that have a U started from the crystal's own filling. Near its faces they went on from a thinner slab's, which had started from that too. The free atoms were slightly shaken. Some or all of the outer Co ions ended in another filling than the crystal's. The outer ions' other fillings weren't searched, and one may lie lower.", "Another cut of this face gives 1.55 J/m²."]}, "run_times": {"this_property": ["The learned potential PET-OMat, first guess at the structure, which DFT may not use (20 atoms): 12 s on 4 vCPUs (AMD EPYC).", "The learned potential PET-OMat, screening and relaxations of candidate slabs, 3 runs (at most 96 atoms): from 2.2 min (1 face) to 7.6 min (14 faces) on 16 vCPUs, summing to 12 min.", "Our DFT code, r²SCAN+U relaxation in a fixed cell, 11 runs (spin-polarised): from 27 s (20 atoms, 60 k-points, 5 steps) to 13 min (120 atoms, 6 k-points, cell with vacuum, 6 steps) on 16 vCPUs, summing to 58 min.", "Our DFT code, r²SCAN+U single point (20 atoms, 54 k-points, spin-polarised): 51 s on 4 vCPUs (Intel Xeon).", "Our DFT code, r²SCAN+U single point, 14 runs (spin-polarised): from 12 s (20 atoms, 60 k-points) to 3.4 min (120 atoms, 6 k-points, cell with vacuum) on 16 vCPUs, summing to 21 min.", "Our DFT code, r²SCAN+U single point with band energies, 4 runs (spin-polarised, cell with vacuum): from 4.3 min (60 atoms, 12 k-points, bands at 29 k-points) to 12 min (120 atoms, 6 k-points, bands at 17 k-points) on 16 vCPUs (Intel Xeon), summing to 29 min.", "Our DFT code, r²SCAN+U single point with band energies (20 atoms, 36 k-points, bands at 1 k-point, spin-polarised): 30 s on 4 vCPUs (Intel Xeon).", "Our DFT code, HSE06 single point with band energies (20 atoms, 36 k-points, bands at 6 k-points, spin-polarised): 16 min on 16 vCPUs (Intel Xeon).", "Our DFT code, HSE06 single point, with its SCF unconverged, 2 runs (80 atoms, 4 k-points, spin-polarised, cell with vacuum): 20 to 53 min each on 32 vCPUs (Intel Xeon).", "Our DFT code, HSE06 single point, with its SCF unconverged (40 atoms, 6 k-points, spin-polarised, cell with vacuum): 8.2 min on 16 vCPUs (Intel Xeon).", "Our DFT code, HSE06 single point, 3 runs (40 atoms, 6 k-points, spin-polarised, cell with vacuum): 76 min to 2.9 h each on 16 vCPUs (Intel Xeon), summing to 6.0 h.", "Together these used 174 vCPU-hours.", "These runs were for 4 cuts of its faces together."]}}